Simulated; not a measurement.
{"formula": "FeBO3", "space_group": "R-3c", "property": "an insulator's band gap by Slater's half-occupation idea, a semilocal stand-in for GW", "method": {"name": "the DFT-1/2 method, starting from the crystal as relaxed in r²SCAN+U (U = 2.5 eV on Fe)", "program": "VASP 6.6.1; Quantum ESPRESSO 7.5 for the free atoms' tabulated potentials", "run_in": "PBEsol-1/2", "in_general": "Ferreira, Marques and Teles's method (2008) adds to PBEsol the change in an atom's potential on losing half an electron, cut off to give the widest gap. It is self-consistent, without spin–orbit coupling. Quantum ESPRESSO's atomic code gives that change in the potential, and VASP the levels. Our own scripts trim the change, add it to the PAW data, choose the shells and radii, and find the band edges.", "caveats": ["Its base functional and its rule for d shells were kept here partly because the alternatives overshot measured gaps further, and this crystal may have been among those compared."]}, "caution": "Some of these results are doubtful; see the notes after them.", "structure": {"cell": {"a": 4.633, "c": 14.535}, "sites": [["Fe", "6b", 0, 0, 0], ["B", "6a", 0, 0, 0.25], ["O", "18e", 0.2972, 0, 0.25]], "relaxed_in": "r²SCAN+U (U = 2.5 eV on Fe)", "starting_structure": "a measured one from the Crystallography Open Database"}, "values": {"band_gap_in_PBEsol-1/2_in_eV": 2.01, "excess_of_the_least_direct_gap_over_the_band_gap_in_PBEsol-1/2_in_eV": 0}, "notes_on_the_results": {"notes": ["Band gap in PBEsol-1/2, by VASP, on the structure and in the magnetic order that r²SCAN+U gave: 2.01 eV, direct, at the zone-boundary point k = (0.5, 0, 0.5). Here k is in the reciprocal axes of the conventional cell.", "In plain PBEsol, the valence top's projection on the atoms' orbitals is 58% O p and 39% Fe d. Half an electron was taken from O 2p.", "The radii were scanned on a coarser k-mesh, where plain PBEsol gives a gap of 0.71 eV. With O 2p's potential cut off at 1.34, 1.57 and 1.84 Å, the gap is 1.93, 2.02 and 1.75 eV, against 0.71 without it, so 1.51 Å was taken, at the peak of a curve through those. With Fe 3d's potential cut off at 0.48, 0.56 and 0.66 Å, the gap is 1.92, 1.85 and 1.74 eV, against 2.01 without it, so it was left out.", "With the correction, the projection is 50% Fe d and 46% O p at the valence top, and 95% Fe d at the conduction bottom. Both edges have much Fe d in them. The correction lowers all of a shell's orbitals alike, so the method is unreliable for such a gap.", "The method is poor for magnets. In our tests the gaps of Fe₂O₃, MnO and NiO lay 0.6, 1.6 and 3.3 eV under the measured ones, Cr₂O₃'s wasn't widened, and CoO's and EuO's stayed closed. Both spins have the same correction here, but Doumont, Tran and Blaha (2019) did little better on the first five with one that depends on the spin.", "Band gap in r²SCAN+U itself, by our DFT code in the ground state: 2.63 eV, direct, at the zone-boundary point k = (0.5, 0, 0.5).", "Moments within atomic spheres in PBEsol-1/2: Fe 4.07 μB (r²SCAN+U has 4.05)."], "on_the_method": {"caveats": ["With the correction, the projection is 50% Fe d and 46% O p at the valence top, and 95% Fe d at the conduction bottom. Both edges have much Fe d in them. The correction lowers all of a shell's orbitals alike, so the method is unreliable for such a gap.", "The method is poor for magnets. In our tests the gaps of Fe₂O₃, MnO and NiO lay 0.6, 1.6 and 3.3 eV under the measured ones, Cr₂O₃'s wasn't widened, and CoO's and EuO's stayed closed. Both spins have the same correction here, but Doumont, Tran and Blaha (2019) did little better on the first five with one that depends on the spin."]}}, "run_times": {"this_calculation": ["VASP, PBEsol-1/2 ground state and band-edge search, with the coarser runs that choose the correction (10 atoms, 100 k-points, spin-polarised): 5.0 min on 16 vCPUs (Intel Xeon)."]}}